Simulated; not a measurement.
{"formula": "HfCu", "space_group": "P4/nmm", "property": "optical response and colour of a metal", "method": {"name": "r²SCAN", "program": "our DFT code", "known_error": "In our tests on 21 metals, its reflectance near 633 nm missed the measured one by 4 percentage points in the median, but by 19 to 28 in copper, TiN and AuAl₂, and in an earlier test by 38 in VN."}, "notes": ["The spectrum is that of independent particles, without local fields or spin–orbit coupling. The free electrons' damping isn't calculated, but taken as 0.1 eV. The transitions between bands are smeared by 0.1 eV, and their lifetimes, which would smooth peaks and dips, are left out.", "A reflectance is a flat surface's at normal incidence, and the colour is that of its mirror reflection in daylight. They and ε are means over polarisations. The film is free-standing and has that mean ε, and the sunlight is AM1.5G. The sphere is far smaller than the wavelength, and a value for a range is a mean over photon energy.", "r²SCAN puts the filled d bands of Cu too high, so any transitions from them begin too low, in a true metal by some tenths of an eV.", "The lowest plasmon is taken as the first energy at which ε₁ rises through zero with an ε₂ under 2, or under 5 if that zero is sharp. The strongest peak of energy loss can lie far higher. Over 8 eV ε₁ often grazes zero, so the plasmon can be many eV wide, and another zero could have counted. Its energy hasn't been tested against measurement."], "caution": "The crystal's structure or ground state is in some doubt; see the notes after the results.", "values": {"unscreened_plasma_energy_of_free_electrons_eV": 4.87, "least_unscreened_plasma_energy_over_polarisations_eV": 3.81, "polarisation_of_plasmon_and_onset": "across c", "lowest_plasmon_eV": 13.26, "interband_onset_eV": null, "reflectance_percent": {"450 nm": 59, "550 nm": 53, "633 nm": 53, "650 nm": 53}, "permittivity_at_633_nm": {"ε1": 8.2, "ε2": 24}, "interband_ε2": {"0.5 eV": 20, "0.75 eV": 19, "1 eV": 13, "1.25 eV": 11, "1.5 eV": 17, "2 eV": 23, "3 eV": 18, "5 eV": 9.0}, "colour_CIELAB": {"L*": 78, "a*": 0, "b*": -5, "C*": 5}, "sunlight_absorbed_by_an_opaque_piece_percent": 45, "daylight_through_a_10_nm_film_percent": 18, "width_of_hyperbolic_range_eV": 0.0, "absorption_of_a_small_sphere_in_water_um2_per_um3": {"400 to 700 nm": 10, "700 to 1350 nm": 5.7}, "mean_interband_ε2_from_800_to_2500_nm": 15}, "structure": {"origin_choice": 2, "cell": {"a": 3.256, "c": 6.292}, "sites": [["Hf", "2c", 0.25, 0.25, 0.1581], ["Cu", "2c", 0.25, 0.25, 0.5974]], "relaxed_in": "r²SCAN", "starting_structure": "a calculated one, made by putting other elements into a structure from the Materials Project or the Crystallography Open Database and relaxing it with the learned potential PET-OMat"}, "ground_state": {"method": "r²SCAN", "program": "our DFT code", "energy_above_hull_meV_per_atom": 24, "magnetic_order": "none"}, "notes_on_the_results": {"notes": ["The free electrons' plasma energy is 4.87 eV (5.3 across c and 3.8 along c). The plasmon is given for light polarised across c, where the crystal conducts best. That polarisation's ε₁ first rises through zero at 1.21 eV, but with an ε₂ of 13 that is too damped to count as a plasmon. The lowest zero that is sharp, or has little loss, is the plasmon at 13.26 eV.", "Up to 8 eV, the mean ε₂ of the transitions between bands has local peaks of 27 at 2.5 eV and 11 at 4.4 eV. For light polarised across c, the ε₂ of the transitions between bands is already over 1 at 0.3 eV, the lowest energy that is looked at, so no onset is given. A clear window, in which it stays under 1 just above the plasmon, is looked for only where the plasmon lies under 5 eV.", "At 633 nm, depending on the polarisation, it reflects 51% across c and 55% along c, a contrast of 4 points.", "Between 0.5 and 5 eV, a small sphere of it in water absorbs with its most prominent peak at 3.92 eV, where its cross-section for each volume is 49 μm² per μm³ and ε is −3.5 + 8.3i for the polarisation that absorbs most. The sphere's plasmon needs ε₁ near −3.5 and a small ε₂.", "From 3.97 eV to 4.45 eV, ε₁ is negative for one polarisation and positive for another, and that is the widest of several such stretches. But to count as hyperbolic it has to be larger in size than ε₂ in both, and no such range is 0.05 eV wide. Within that stretch it comes nearest at 4.08 eV, where ε is −1.9 + 8.8i across c and 1.7 + 8.0i along c.", "The remaining notes are on the crystal's structure and ground state.", "Only estimates put some other structures of this formula higher, so one may still be lower. They rest on stored DFT results in VASP's r²SCAN, shifted by a fit to the scale of our DFT code's r²SCAN. Only the shift depends on structures that a learned potential relaxed."]}, "run_times": {"this_property": ["Our DFT code, r²SCAN single point with independent-particle optics (4 atoms, 968 k-points, 484-point k-mesh for the optics, 77 bands, k·p interpolation between the k-points): 31 s on 4 vCPUs (AMD EPYC)."]}}